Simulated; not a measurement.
{"formula": "BeS", "space_group": "P6_3mc", "property": "Pockels effect", "method": {"name": "r²SCAN perturbation theory for χ⁽²⁾, the Raman tensors, the Born charges and the vibrations at Γ, in a clamped cell at 0 K and at low optical frequency", "program": "The DFT code for χ⁽²⁾, the Raman tensors and the refractive indices for the vibrations, the Born charges and the clamped permittivity for the crystal's structure, with our own scripts for combining those by Veithen, Gonze and Ghosez's formula", "known_error": "In our tests on ten bulk crystals with gaps over 1.5 eV in r²SCAN, a main entry was typically 16% from the measured one and 0.6 to 1.3 times it, but three or four times off against films of AlN and GaN, and other entries were rougher."}, "notes": ["r is in Voigt's notation, with x along a and z along c. Symmetry gives the entries that aren't listed, and all change sign in the inverted crystal.", "Each largest value is over all polarisations of the light and directions of the field. The field's sense, which isn't given, is the one that makes r positive, and its parts' signs follow that.", "A field E changes the refractive index n by −n³rE/2.", "The remaining notes are on the crystal's structure and ground state.", "The gap in r²SCAN is typically 20 to 30% too narrow, by our tests."], "values": {"largest_r_pm_per_V": 0.29, "largest_n3r_pm_per_V": 3.16, "largest_n3r_over_the_permittivity_along_the_field_pm_per_V": 0.45, "of_the_largest_r": {"light_polarised": "along c", "field": "along c", "electrons_part_pm_per_V": -0.55, "ions_part_pm_per_V": 0.84, "clamped_permittivity_along_the_field": 7.09, "vibrations_that_give_most": [{"frequency_cm-1": 563, "part_pm_per_V": 0.83, "kinetic_energy": "78% on Be and 22% on S"}]}, "r_pm_per_V": {"r33": 0.29, "r13": -0.14, "r51": -0.14}, "electrons_parts_pm_per_V": {"r33": -0.55, "r13": 0.26, "r51": 0.25}, "ions_parts_pm_per_V": {"r33": 0.84, "r13": -0.4, "r51": -0.39}, "refractive_indices_for_light_polarised": {"across c": 2.224, "along c": 2.228}}, "structure": {"cell": {"a": 3.442, "c": 56.259}, "sites": [["Be", "2a", 0, 0, 0], ["Be", "2a", 0, 0, 0.1499], ["Be", "2a", 0, 0, 0.2999], ["Be", "2b", "1/3", "2/3", 0.05], ["Be", "2b", "1/3", "2/3", 0.1999], ["Be", "2b", "1/3", "2/3", 0.3498], ["Be", "2b", "1/3", "2/3", 0.45], ["Be", "2b", "1/3", "2/3", 0.6], ["Be", "2b", "1/3", "2/3", 0.7499], ["Be", "2b", "1/3", "2/3", 0.8999], ["S", "2a", 0, 0, 0.0375], ["S", "2a", 0, 0, 0.1874], ["S", "2a", 0, 0, 0.3373], ["S", "2b", "1/3", "2/3", 0.0875], ["S", "2b", "1/3", "2/3", 0.2374], ["S", "2b", "1/3", "2/3", 0.3873], ["S", "2b", "1/3", "2/3", 0.4875], ["S", "2b", "1/3", "2/3", 0.6374], ["S", "2b", "1/3", "2/3", 0.7874], ["S", "2b", "1/3", "2/3", 0.9375]], "relaxed_in": "r²SCAN", "starting_structure": "a guess, made by putting other elements into another crystal's structure, and relaxing or resizing it with learned potentials"}, "ground_state": {"method": "r²SCAN", "program": "dft", "energy_above_hull_meV_per_atom": 0, "magnetic_order": "none"}, "notes_on_the_results": {"notes": ["The electrons' response keeps r²SCAN's own gap, which is about 3.9 eV on its k-mesh, though a mesh can miss the band edges. The cell is clamped, as above its acoustic resonances, so the part that a piezoelectric strain adds is left out.", "The product n³r is largest for about the same light and field as r.", "The ratio of n³r to the clamped permittivity along the field is largest for about the same light and field as r.", "The structure was relaxed with older ones. The vibrations and the Born charges have the older ones too."]}, "run_times": {"this_property": ["r²SCAN DFPT Γ-point phonons, permittivity and Born charges with their ground state (40 atoms, 49 k-points, further k-points of its own for the field's response): 3.8 min on 16 vCPUs (AMD EPYC).", "r²SCAN DFPT Raman tensors and χ⁽²⁾ with their ground state (40 atoms, 25 k-points, further k-points of its own for the field's response): 5.3 min on 16 vCPUs (Intel Xeon).", "Together these used 2.4 vCPU-hours."]}}